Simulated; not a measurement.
{"reaction": "ScPh3 → ScPh2 + Ph", "what": "Loss of Ph from triphenylscandium as a radical, in the gas", "ligands": {"Ph": "phenyl"}, "about": "Each species is calculated as one uncharged molecule in vacuum, in its lowest form found, whatever its form in a real solid, liquid or vapour. Molecules are chosen to fill series, and some have never been made.", "series": ["Loss of Ph from MPh3 as a radical, in the gas", "Loss of X from ScX3 as a radical, in the gas", "Loss of Ph from ScPhZ2 as a radical, in the gas"], "method": {"program": "The DFT code, in Gaussian basis sets, with all electrons and scalar relativity (X2C).", "structures": "Shapes, conformers and spins were searched with the learned potential OrbMol-v2. The lowest few of each spin were then relaxed in PBE0-D3(BJ), which also gave the harmonic vibrations. That used x2c-TZVPPall on C and H, and the energies' basis on other atoms.", "energies": "Single points on those structures, each with a search for lower electronic states, in x2c-TZVPPall (quadruple zeta from K on) with added diffuse functions, and with no counterpoise correction. Open shells are unrestricted, and so is a singlet where that lowers it. Each species has the spin that is lowest in ωB97M-V, which is the main method. ωB97M(2) is a double hybrid. Its second-order term can fail badly for a partly filled d shell, above all in the first row.", "CCSD(T)": "On restricted Hartree–Fock orbitals, in x2c-TZVPPall, plus MP2's change on going to x2c-QZVPPall with added diffuse functions. Hf to Hg instead have cc-pwCVTZ-PP and cc-pwCVQZ-PP, with core potentials. The valence is correlated, with any shells just under it, and the rest is frozen. It isn't extrapolated to a complete basis.", "thermal_terms": "An ideal gas at 1 bar, of rigid rotors with PBE0-D3(BJ)'s unscaled harmonic vibrations. The entropy of modes under about 100 cm⁻¹ is damped by Grimme's formula. Only one conformer counts, so entropies and free energies of floppy molecules are rough. All the methods share these terms, and the spin–orbit shift.", "charges_and_bond_orders": "Intrinsic charges and spin populations come from the DFT code's own form of intrinsic atomic orbitals, and bond orders are Wiberg–Mayer indices in similar orbitals.", "spin_orbit_coupling": "Only degenerate radicals' first-order lowering is counted, from their PBE0 orbitals, or for a free atom from the DFT code's built-in PBE atom."}, "check_against_measurements": "This reaction counts as unchecked, as the check had too few cases like it. On 30 measured transition metals' bond enthalpies (nearly all to F, Cl or methyl, and none of them to Zr or Hf), ωB97M-V is off by a mean of 18 kJ/mol (4.8%), and passes the marks that were set beforehand.", "check_of_the_search": "Of 139 random reactions that were searched again, with 2.5 times the effort and other random starts, 0 of 263 species and 2 of 32 saddles came out over 4 kJ/mol lower. The largest fall in a barrier was 41 kJ/mol (13%). The reaction enthalpies moved by a mean of 0.1 kJ/mol (0.04%). That leaves out 1 whose repeat hadn't ended.", "products_less_reactants": {"enthalpy_at_298_K_kJ_per_mol": {"ωB97M-V": 349.4, "PBE0-D3(BJ)": 332.6, "r²SCAN-D4": 325.8, "ωB97M(2)": 352.4, "CCSD(T)": 364.5}, "agreement": "The 5 values agree on its sign. They span 39 kJ/mol, or 11% of ωB97M-V's.", "its_parts_kJ_per_mol": {"ωB97M-V electronic energy": 354.9, "spin–orbit shift": 0.0, "PBE0-D3(BJ) zero-point energy": -5.2, "heating to 298 K": -0.3}, "PBE0-D3(BJ)_entropy_at_298_K_J_per_mol_K": 196, "ωB97M-V_Gibbs_energy_at_1_bar_kJ_per_mol": {"298 K": 291, "500 K": 249, "700 K": 209}, "D3(BJ)_dispersion's_part_of_PBE0's_value_kJ_per_mol": 15.5}, "the_broken_bond_in_PBE0-D3(BJ)": {"ligand": "Ph", "distances_Å": {"Sc–C": 2.191}, "bond_order": 0.72, "relaxed_force_constant_N_per_m": 161, "ligand's_intrinsic_charge_e": -0.48, "ligand's_Bader_charge_e": -0.65, "electronic_energy_to_part_the_unrelaxed_fragments_kJ_per_mol": 366, "their_relaxation_afterwards_kJ_per_mol": {"the rest": -9, "the ligand": -19}}, "ceilings_on_the_rate": {"method": "A rough ceiling, as no path was searched: the equilibrium constant, times the rate at which the two products would rejoin if every collision of hard spheres 5 Å across did so, and at most kT/h. A barrier to rejoining, a change of spin or the need to line up makes the real rate lower, perhaps by powers of ten. It's the forward rate alone, in the high-pressure limit, so a small molecule at a reactor's pressure can be far slower, and a surface far faster. The rates aren't checked against measurements, and an error of 10 kJ/mol changes one 8-fold at 300 °C. The methods share their entropies, whose error can be tenfold too, and isn't in the spread.", "200 °C": {"log10_of_the_rate_per_s": {"ωB97M-V": -18.4, "PBE0-D3(BJ)": -16.6, "r²SCAN-D4": -15.8, "ωB97M(2)": -18.8, "CCSD(T)": -20.1}, "spread_across_methods_in_powers_of_ten": 4.3, "in_ωB97M-V": {"set_by": "the products' parting", "ΔH_kJ_per_mol": 347, "log10_of_the_prefactor_of_exp(−ΔH/RT)_per_s": 19.9}}, "300 °C": {"log10_of_the_rate_per_s": {"ωB97M-V": -11.7, "PBE0-D3(BJ)": -10.2, "r²SCAN-D4": -9.6, "ωB97M(2)": -12.0, "CCSD(T)": -13.1}, "spread_across_methods_in_powers_of_ten": 3.5, "in_ωB97M-V": {"set_by": "the products' parting", "ΔH_kJ_per_mol": 346, "log10_of_the_prefactor_of_exp(−ΔH/RT)_per_s": 19.8}}, "400 °C": {"log10_of_the_rate_per_s": {"ωB97M-V": -7.0, "PBE0-D3(BJ)": -5.7, "r²SCAN-D4": -5.1, "ωB97M(2)": -7.2, "CCSD(T)": -8.2}, "spread_across_methods_in_powers_of_ten": 3.0, "in_ωB97M-V": {"set_by": "the products' parting", "ΔH_kJ_per_mol": 344, "log10_of_the_prefactor_of_exp(−ΔH/RT)_per_s": 19.7}}}, "species": [{"species": "ScPh3", "name": "triphenylscandium", "formula": "C18H15Sc", "spin": "singlet", "starts_relaxed": {"by the learned potential": 40, "by DFT, until clearly higher": 2}, "in_PBE0-D3(BJ)": {"bonds_to_the_centre": [{"ligand": "Ph", "count": 2, "distances_Å": {"Sc–C": 2.14}, "bond_order": 0.71, "relaxed_force_constant_N_per_m": 192, "ligand's_intrinsic_charge_e": -0.41}, {"ligand": "Ph", "count": 1, "distances_Å": {"Sc–C": 2.191}, "bond_order": 0.72, "relaxed_force_constant_N_per_m": 161, "ligand's_intrinsic_charge_e": -0.48}], "angles_degrees": {"C–Sc–C": [117, 125]}, "centre's_charge_e": {"intrinsic": 1.3, "Bader": 1.91}, "dipole_moment_D": 1.45, "highest_filled_level_eV": -6.73, "orbital_gap_eV": 5.28, "zero_point_energy_kJ_per_mol": 705.4, "entropy_at_298_K_J_per_mol_K": 567, "strongest_harmonic_infrared_bands_[cm⁻¹,km/mol]": [[340, 92], [365, 137], [713, 141], [2917, 102], [3206, 80]], "atoms_Å": "Sc 0.000 0.000 0.000; C 1.601 1.072 -1.637; C 2.476 1.778 -2.460; C 1.984 2.310 -3.637; C 0.643 2.135 -3.972; C -0.207 1.434 -3.134; C 0.251 0.878 -1.936; H 2.058 0.633 -0.728; H 3.518 1.901 -2.190; H 2.641 2.862 -4.298; H 0.266 2.556 -4.898; H -1.247 1.320 -3.420; C -2.270 1.403 2.192; C -2.207 2.095 3.389; C -0.989 2.272 4.042; C 0.169 1.751 3.497; C 0.077 1.054 2.295; C -1.123 0.858 1.607; H -3.233 1.287 1.704; H -3.111 2.507 3.825; H -0.950 2.817 4.978; H 1.121 1.876 3.998; H 1.029 0.623 1.925; C 1.730 -2.572 -0.621; C 2.299 -3.822 -0.416; C 2.150 -4.455 0.810; C 1.433 -3.833 1.823; C 0.870 -2.583 1.604; C 0.999 -1.912 0.378; H 1.864 -2.102 -1.593; H 2.858 -4.305 -1.210; H 2.592 -5.430 0.976; H 1.315 -4.325 2.782; H 0.314 -2.122 2.417"}}, {"species": "ScPh2", "name": "diphenylscandium", "formula": "C12H10Sc", "spin": "doublet", "⟨S²⟩_in_ωB97M-V": 0.751, "starts_relaxed": {"by the learned potential": 32, "by DFT, until clearly higher": 4}, "in_PBE0-D3(BJ)": {"bonds_to_the_centre": [{"ligand": "Ph", "count": 2, "distances_Å": {"Sc–C": 2.16}, "bond_order": 0.78, "relaxed_force_constant_N_per_m": 168, "ligand's_intrinsic_charge_e": -0.44}], "angles_degrees": {"C–Sc–C": [115]}, "centre's_charge_e": {"intrinsic": 0.88, "Bader": 1.27}, "centre's_intrinsic_spin_population": 1.02, "dipole_moment_D": 1.4, "highest_filled_level_eV": -4.51, "orbital_gap_eV": 2.75, "zero_point_energy_kJ_per_mol": 469.7, "entropy_at_298_K_J_per_mol_K": 475, "strongest_harmonic_infrared_bands_[cm⁻¹,km/mol]": [[297, 105], [718, 90], [1094, 121], [3189, 53], [3204, 62]], "atoms_Å": "Sc 0.000 0.000 0.000; C 0.957 -2.918 -0.459; C 1.802 -4.021 -0.465; C 3.086 -3.904 0.046; C 3.519 -2.688 0.557; C 2.664 -1.595 0.558; C 1.361 -1.677 0.052; H -0.045 -3.046 -0.866; H 1.461 -4.969 -0.866; H 3.751 -4.760 0.045; H 4.523 -2.596 0.956; H 3.029 -0.655 0.965; C -0.026 2.870 1.185; C 0.207 3.906 2.080; C 0.905 3.656 3.253; C 1.366 2.375 3.523; C 1.127 1.350 2.619; C 0.426 1.566 1.425; H -0.575 3.103 0.273; H -0.153 4.906 1.866; H 1.089 4.460 3.957; H 1.911 2.179 4.439; H 1.500 0.356 2.856"}}, {"species": "Ph", "name": "phenyl radical", "formula": "C6H5", "smiles": "[c]1ccccc1", "spin": "doublet", "⟨S²⟩_in_ωB97M-V": 0.759}], "run_times": ["search over shapes, conformers and spins, with the learned potential OrbMol-v2, 3 runs (11 to 34 atoms): 17 to 270 s each on 4 vCPUs (AMD EPYC).", "PBE0-D3(BJ) relaxations and vibrations, in the DFT code, 2 runs (23 to 34 atoms): 657 to 991 s each on 16 vCPUs (AMD EPYC).", "single points in four functionals, with PBE0's charges and bond orders, in the DFT code, 2 runs (23 to 34 atoms): 285 to 407 s each on 16 vCPUs (AMD EPYC).", "PBE0-D3(BJ) relaxations and vibrations, in the DFT code (11 atoms): 28 s on 4 vCPUs (AMD EPYC).", "single points in four functionals, with PBE0's charges and bond orders, in the DFT code (11 atoms): 41 s on 4 vCPUs (AMD EPYC).", "CCSD(T) in a triple-zeta basis, and MP2 in a quadruple-zeta one, in the DFT code, 2 runs (23 to 34 atoms): 109 to 136 s each on one H200.", "CCSD(T) in a triple-zeta basis, and MP2 in a quadruple-zeta one, in the DFT code (11 atoms): 76 s on 16 vCPUs (AMD EPYC).", "PBE0-D3(BJ) single points of the two unrelaxed fragments, in the DFT code (23 atoms): 21 s on 16 vCPUs (AMD EPYC)."]}